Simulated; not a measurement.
{"formula": "Mo2Ni3Si", "space_group": "Amm2", "property": "plasma frequency and Fermi velocity", "method": {"name": "r²SCAN", "program": "The DFT code and BoltzTraP2 26.3.1", "known_error": "In our tests on 28 metals, its plasma frequencies missed the measured ones by 13% in the median and were mostly too high, most of all in the magnets Fe and FeSn, at 1.7 and 2.6 times the measured."}, "notes": ["BoltzTraP2 interpolated the bands from 617 irreducible k-points. The sums over the Fermi surface are at 300 K, without spin–orbit coupling. The plasma frequency is Drude's, unscreened. All electrons are taken to have one mean free path λ, which isn't calculated. Correlations that make electrons heavier are left out.", "These are the figures of the magnetic order that is given, and can change much with that order."], "caution": "The crystal's structure or ground state is in some doubt; see the notes after the results.", "values": {"plasma_frequency_eV": 2.47, "rms_fermi_velocity_1e5_m_per_s": 1.98, "resistivity_times_mean_free_path_1e-16_ohm_m2": 17.2, "lowest_plasma_frequency_eV": 2.01, "highest_plasma_frequency_eV": 2.78, "resistivity_times_mean_free_path_along_best_axis_1e-16_ohm_m2": 13.3, "resistivity_times_mean_free_path_along_worst_axis_1e-16_ohm_m2": 25.4, "spin_polarisation_of_current_percent": 31}, "structure": {"cell": {"a": 7.546, "b": 4.746, "c": 8.071}, "sites": [["Mo", "4c", 0.183, 0, 0], ["Mo", "4c", 0.3113, 0, 0.3288], ["Ni", "2a", 0, 0, 0.4955], ["Ni", "2b", 0.5, 0, 0.8481], ["Ni", "4c", 0.2586, 0, 0.6595], ["Ni", "4d", 0, 0.2469, 0.2494], ["Si", "4e", 0.5, 0.2471, 0.0848]], "relaxed_in": "r²SCAN", "starting_structure": "a calculated one from the Materials Project"}, "ground_state": {"method": "r²SCAN", "program": "dft", "energy_above_hull_meV_per_atom": 91, "magnetic_order": "ferromagnetic", "kind_of_order_is_decided_in_this_method": false}, "notes_on_the_results": {"notes": ["The plasma frequency is 2.78 eV along b, 2.57 along c and 2.01 along a, with a root mean square of 2.47.", "The resistivity times λ is 13.3 × 10⁻¹⁶ Ω m² along b, 16.6 along c and 25.4 along a, with a harmonic mean of 17.2.", "The mean plasma frequency is 2.00 eV for the majority spin and 1.45 eV for the minority spin, which add in squares. In these sums the two spins have 0.44 and 0.28 states per eV and atom, with root-mean-square velocities of 2.05 and 1.86 × 10⁵ m/s. With one relaxation time, the current's spin polarisation is 31%, in favour of the majority spin.", "The remaining notes are on the crystal's structure and ground state.", "The crystal lies 91 meV per atom above another structure of this formula, one from our own calculations in space group R-3m.", "The magnetic order is undecided, since the lowest states are too close to rank with confidence. DFT often gives a metal weak moments that the real one lacks, so this one's may not be real."]}, "run_times": {"this_property": ["r²SCAN single point with band energies, 6 runs (12 atoms, 576 k-points, spin-polarised): from 41 s (bands at 98 k-points) to 2.2 min (bands at 308 k-points) on 16 vCPUs, summing to 7.3 min.", "BoltzTraP2, band interpolation and Boltzmann transport, 3 runs (12 atoms, 17 bands): from 10 s (98 irreducible k-points) to 12 s (617 irreducible k-points) on 4 vCPUs (Intel Xeon), summing to 32 s.", "Together these used 2.0 vCPU-hours."]}}